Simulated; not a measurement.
{"formula": "V5Se4", "space_group": "C2/m", "property": "magnetic moments under pressure", "method": {"name": "r²SCAN, from cells of slightly less and more volume with the shape and atoms relaxed, at 0 K", "program": "dft", "known_error": "In our tests of r²SCAN on three strongly magnetic metals, the net moment's fall with pressure was within 12% of the measured one in two of them, but three times too small in YFe₂, and in 29 crystals whose d ln m/d ln V was 1 or more, another meta-GGA found no magnetic order in half, and typically differed by a factor of two in the rest."}, "notes": ["r²SCAN can give V, Cr or Mn moments that are too large, or that the real metal lacks, and may then make it far too soft. In one test, on ten metals in which a third or more of the atoms were of those elements and had at least 1 μB, three bulk moduli were 24 to 43% below the measured ones, and the rest within 18%.", "The remaining notes are on the crystal's structure and ground state.", "r²SCAN can give a metal moments that are too large, or that the real one lacks, and can choose the wrong order.", "r²SCAN's large moments on V made several metals' volumes over 5% too large in our tests."], "caution": "The crystal's structure or ground state is in some doubt; see the notes after the results.", "structure": {"cell": {"a": 12.833, "b": 3.817, "c": 9.039, "beta": 131.65}, "sites": [["V", "2a", 0, 0, 0], ["V", "4i", 0.3078, 0, 0.6913], ["V", "4i", 0.4053, 0, 0.0726], ["Se", "4i", 0.0652, 0, 0.3389], ["Se", "4i", 0.2629, 0, 0.1904]], "relaxed_in": "r²SCAN", "starting_structure": "a calculated one from the Materials Project"}, "values": {"log_moment_slope_with_log_volume": 0.95, "hydrostatic_bulk_modulus_GPa": 60.1}, "ground_state": {"method": "r²SCAN", "program": "dft", "energy_above_hull_meV_per_atom": 63, "magnetic_order": "antiferromagnetic"}, "notes_on_the_results": {"notes": ["With 2% less and more volume (steps of 0.02 in ln V), and the shape and atoms relaxed, in the same magnetic order, the pressure changes by +1.26 and −1.14 GPa, which is a bulk modulus of 60.1 GPa. Each 1% of volume changes a by 0.38%, b by 0.25% and c by 0.47%, and the angles too.", "The integral of the spin density's size, which is 1.26 μB per atom, changes by −1.93% when squeezed and by +1.86% when stretched, so d ln m/d ln V is 0.95.", "The remaining notes are on the crystal's structure and ground state.", "The crystal's relaxation began in space group I4/m with 9 atoms in the primitive cell, and didn't keep that symmetry.", "The ground state's bands, in r²SCAN, touch or overlap only slightly, and that functional can close a real gap."]}, "run_times": {"this_property": ["r²SCAN relaxation in a fixed cell, 9 runs (18 atoms, 270 k-points, spin-polarised): from 81 s (2 steps) to 6.4 min (4 steps) on 16 vCPUs, summing to 32 min."]}}